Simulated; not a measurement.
{"material": "AlN with Mg on 8.33% of the cation sites and Hf on 8.33% of the cation sites, stress-free", "series": ["AlN with 4 Mg on cation sites and 4 X on cation sites, in a cell of 48 formula units, stress-free: the element X changes", "AlN with n Mg on cation sites and n Hf on cation sites, in a cell of 48 formula units, stress-free: the number n changes", "Wurtzites with 4 Mg on cation sites and 4 Hf on cation sites, in a cell of 48 formula units, stress-free: the host changes", "AlN with 4 X on cation sites and 4 Hf on cation sites, in a cell of 48 formula units, stress-free: the element X changes"], "method": "Plane-wave PAW DFT in our DFT code, with static nuclei, in a neutral periodic cell of 48 formula units, Al40Mg4Hf4N48. Structures were searched with the learned potential PET-MAD, which also proposed the steps, and relaxed on r²SCAN+rVV10's forces at the k-point (¼, ¼, ¼). Values in r²SCAN, PBEsol and LDA are each relaxed again in that functional, on its own lattice, and HSE06's are single points on the r²SCAN+rVV10 structures. Energies, gaps and charges are taken on four k-points that include Γ, after a search for lower electronic states, which also tries spin in the main method, and in the others if the gap is narrow. A gap is between the last filled and the first empty level there, a defect's included. The smooth cutoff is centred at 570 eV, or 510 eV in HSE06. The cell's size and c/a are free, and it keeps its hexagonal shape. The cations are in one fixed quasi-random arrangement. Coordinations are Hoppe's effective ones, with their weighted bond lengths. The dopants' and vacancies' sites aren't searched again in the reversed state, so it can differ in energy. Uniform reversal is a climbing elastic band on which the columns of atoms along c are held in step. The atoms are otherwise free. A barrier is its top over the starting state. That top wasn't tested for a second unstable direction, so a lower way may lie beside it. The polarisation is half the charge that a reversal moves along c, by Berry phases. Those phases, and the images' and the reversed state's energies, are at (¼, ¼, ¼). The steepest slope is the field along c at which the band's own path would run downhill throughout. Nothing is relaxed in a field, so it only estimates the intrinsic coercive field. Real films switch by nuclei and moving walls, at lower fields. The free path holds no atoms, and its barrier depends on the cell's size. It was searched with PET-MAD, on which its way between the saddles rests. The other methods have only the saddle that is highest in the main one.", "known_errors": ["The checks against measurements give mean differences, for r²SCAN+rVV10 unless another method is named. Our marks were set beforehand. A value's is in brackets, and changes between compositions or stresses have to be within 50% of their size, with 80% going the right way.", "The polarisation, against the remanent one of AlScN, AlBN, AlYN, AlGdN, GaScN and ZnMgO films: 7% off on 15 values (mark 10%); the changes are 37% off; 6 of 6 go the right way. This met our marks.", "The steepest slope of a uniform reversal's energy against its polarisation, in stress-free cells, against alloy films' coercive fields: 4.0 times as large on 9 values (mark 50%). This missed our marks. In clamped AlScN it's 6 times. Films switch by nuclei and moving walls.", "That slope's relative changes, against those of coercive fields: the changes are 39% off; 12 of 14 go the right way. This met our marks.", "Barriers have no measured values. Other dopants weren't checked, nor the effects of vacancies.", "VASP's r²SCAN+rVV10 differs by 1% on 6 barriers (of 228 meV per formula unit on average).", "In undoped crystals, on 24 barriers (of 409 meV per formula unit on average), the differences from the RPA are 3% for r²SCAN+rVV10, 4% for r²SCAN, 8% for PBEsol, 4% for LDA and 2% for HSE06.", "The free path is searched twice, the second time harder, and the lower sound one is kept. ", "Our DFT code warns that the Berry phases' mesh is coarse, but 2×2×4 k-points changed 7 polarisations by 0.2% at most.", "Another quasi-random arrangement of the dopants changed 12 uniform barriers by 4% on average, and 19 meV per formula unit at most."], "starting_state": {"r²SCAN+rVV10": {"a_A": 3.171, "c_A": 4.999, "c_over_a": 1.576, "mean_u": 0.3864, "least_and_most_buckling_of_a_column_A": [0.34, 0.64], "volume_per_cation_site_A3": 21.77, "by_element": {"Al": {"coordination": 4.0, "bond_A": 1.896, "bader_charge_e": 2.5}, "Mg": {"coordination": 4.0, "bond_A": 2.053, "bader_charge_e": 1.7}, "Hf": {"coordination": 4.0, "bond_A": 2.038, "bader_charge_e": 2.33}, "N": {"coordination": 3.9, "bond_A": 1.914, "bader_charge_e": -2.42}}}, "gap_eV": {"r²SCAN+rVV10": 3.16, "HSE06": 3.95}}, "uniform_reversal": {"by the layered hexagonal structure": {"motion": "Each buckled layer flattens, and buckles the other way.", "barrier_meV_per_formula_unit": {"r²SCAN+rVV10": 150.0, "r²SCAN": 158.9, "PBEsol": 121.7, "LDA": 118.9, "HSE06": 148.0}, "polarisation_uC_per_cm2": {"r²SCAN+rVV10": 124.1, "r²SCAN": 124.1, "PBEsol": 122.9, "LDA": 124.6}, "steepest_slope_as_a_field_there_and_back_MV_per_cm": {"r²SCAN+rVV10": [21.5, 20.4], "r²SCAN": [22.5, 21.3], "PBEsol": [18.1, 17.0], "LDA": [18.2, 17.1]}, "reversed_state's_energy_meV_per_formula_unit": {"r²SCAN+rVV10": 4.2, "r²SCAN": 4.3, "PBEsol": 4.3, "LDA": 4.1}, "r²SCAN+rVV10": {"anions'_mean_travel_against_the_cations_A": 1.13, "effective_charge_of_an_anion_over_that_travel_e": -2.98, "images": {"charge_switched_uC_per_cm2": [0.0, 8.2, 19.8, 36.8, 60.5, 91.3, 123.9, 155.7, 186.7, 210.4, 227.5, 239.4, 248.3], "energy_meV_per_formula_unit": [0.0, 12.2, 44.9, 91.2, 133.6, 150.0, 145.4, 149.1, 133.2, 92.2, 47.6, 16.0, 4.2], "largest_force_left_eV_per_A": 0.07}}, "top": {"r²SCAN+rVV10": {"a_A": 3.323, "c_A": 4.318, "c_over_a": 1.299, "mean_u": 0.4713, "least_and_most_buckling_of_a_column_A": [0.07, 0.14], "volume_per_cation_site_A3": 20.65, "by_element": {"Al": {"coordination": 4.3, "bond_A": 1.935, "bader_charge_e": 2.52}, "Mg": {"coordination": 4.6, "bond_A": 2.068, "bader_charge_e": 1.71}, "Hf": {"coordination": 4.7, "bond_A": 2.069, "bader_charge_e": 2.35}, "N": {"coordination": 4.3, "bond_A": 1.953, "bader_charge_e": -2.44}}}, "gap_eV": {"r²SCAN+rVV10": 2.58, "HSE06": 3.37}}}}, "lowest_free_path_found": {"search": "PET-MAD relaxed 10 paths, towards 1 reversed state. The one that was kept, by its r²SCAN+rVV10 top, began as the route by the layered hexagonal structure, taken by single columns. It has 19 high summits in PET-MAD, of which r²SCAN+rVV10 refined 2.", "barrier_meV_per_formula_unit": {"r²SCAN+rVV10": 83.2, "r²SCAN": 80.2, "PBEsol": 81.0, "LDA": 83.8, "HSE06": 80.3}, "r²SCAN+rVV10": {"barrier_eV_per_cell": 3.99, "barrier_over_the_lowest_uniform_one": 0.55, "columns_at_the_top": {"under a fifth of the way": 10, "on their way": 1, "over four fifths of the way": 13}}, "top": {"r²SCAN+rVV10": {"a_A": 3.186, "c_A": 5.029, "c_over_a": 1.578, "mean_u": 0.5135, "least_and_most_buckling_of_a_column_A": [-0.63, 0.64], "volume_per_cation_site_A3": 22.1, "by_element": {"Al": {"coordination": 3.9, "bond_A": 1.89, "bader_charge_e": 2.5}, "Mg": {"coordination": 3.9, "bond_A": 2.053, "bader_charge_e": 1.7}, "Hf": {"coordination": 4.0, "bond_A": 2.037, "bader_charge_e": 2.34}, "N": {"coordination": 3.8, "bond_A": 1.908, "bader_charge_e": -2.42}}}, "gap_eV": {"r²SCAN+rVV10": 2.85, "HSE06": 3.6}}}, "changes": {"from": "AlN, stress-free", "the barrier to uniform reversal by the layered hexagonal structure, in meV per formula unit": {"r²SCAN+rVV10": -76.2, "r²SCAN": -75.9, "PBEsol": -72.8, "LDA": -75.2, "HSE06": -75.6, "methods_agree_on_the_sign": "yes"}, "the barrier on the lowest free path found, in meV per formula unit": {"r²SCAN+rVV10": -11.8, "r²SCAN": -11.2, "PBEsol": -11.5, "LDA": -12.2, "HSE06": -11.7, "methods_agree_on_the_sign": "yes"}, "the polarisation that reverses by the layered hexagonal structure, in μC/cm²": {"r²SCAN+rVV10": -10.9, "r²SCAN": -10.6, "PBEsol": -10.9, "LDA": -11.4, "methods_agree_on_the_sign": "yes"}}, "r²SCAN+rVV10_structure_at_the_top_by_the_layered_hexagonal_structure": {"cell_A": [[9.97, 0.0, 0.0], [0.0, 11.513, 0.0], [0.0, 0.0, 8.637]], "fractional_positions": {"Al": "0.0022 0.9999 0.9782; 0.1658 0.2443 0.9783; 0.0010 0.1628 0.2298; 0.1640 0.4103 0.2171; 0.9965 0.9987 0.4798; 0.1622 0.2473 0.4796; 0.0000 0.1649 0.7285; 0.1616 0.4094 0.7407; 0.0038 0.5034 0.9701; 0.1619 0.7572 0.9606; 0.0035 0.6713 0.2287; 0.1644 0.9231 0.2332; 0.9992 0.5012 0.4888; 0.1605 0.7563 0.4963; 0.9991 0.6677 0.7303; 0.1649 0.9237 0.7251; 0.3306 0.0015 0.9772; 0.4988 0.2461 0.9738; 0.3323 0.1676 0.2329; 0.4997 0.4057 0.2200; 0.5046 0.2443 0.4841; 0.3325 0.1648 0.7247; 0.3333 0.4948 0.9728; 0.4977 0.7571 0.9563; 0.4994 0.9269 0.2296; 0.5036 0.7570 0.5011; 0.5004 0.9251 0.7294; 0.8344 0.2449 0.9692; 0.6655 0.1618 0.2219; 0.6705 0.9985 0.4781; 0.8317 0.2447 0.4888; 0.6663 0.1624 0.7367; 0.8371 0.4151 0.7352; 0.6637 0.4983 0.9599; 0.8411 0.7529 0.9706; 0.8360 0.9214 0.2237; 0.6692 0.4989 0.4992; 0.8375 0.7540 0.4879; 0.6724 0.6703 0.7353; 0.8347 0.9198 0.7351", "Mg": "0.3328 0.0017 0.4778; 0.5030 0.4077 0.7362; 0.3309 0.6685 0.7322; 0.6671 0.9983 0.9785", "Hf": "0.3278 0.6718 0.2171; 0.3322 0.4927 0.4856; 0.8360 0.4133 0.2226; 0.6673 0.6713 0.2225", "N": "0.0003 0.0026 0.2144; 0.1624 0.2473 0.2123; 0.9971 0.1656 0.4663; 0.1514 0.4109 0.4573; 0.9976 0.0027 0.7137; 0.1629 0.2485 0.7157; 0.9995 0.1653 0.9621; 0.1640 0.4132 0.9700; 0.0100 0.5079 0.2095; 0.1560 0.7603 0.2058; 0.0005 0.6651 0.4672; 0.1547 0.9137 0.4650; 0.0014 0.4993 0.7197; 0.1548 0.7577 0.7206; 0.0008 0.6659 0.9615; 0.1651 0.9204 0.9626; 0.3306 0.0033 0.2104; 0.5002 0.2440 0.2120; 0.3315 0.1816 0.4641; 0.5147 0.4113 0.4561; 0.3306 0.0015 0.7197; 0.5017 0.2356 0.7151; 0.3310 0.1684 0.9634; 0.4993 0.4147 0.9730; 0.3318 0.4891 0.2103; 0.4985 0.7643 0.2046; 0.3330 0.6749 0.4665; 0.5099 0.9133 0.4655; 0.3219 0.4903 0.7191; 0.5117 0.7552 0.7221; 0.3313 0.6645 0.9670; 0.4892 0.9163 0.9614; 0.6689 0.9989 0.2217; 0.8355 0.2395 0.2109; 0.6702 0.1659 0.4610; 0.8341 0.4167 0.4703; 0.6715 0.0003 0.7088; 0.8337 0.2504 0.7178; 0.6681 0.1754 0.9665; 0.8371 0.4163 0.9626; 0.6575 0.4953 0.2051; 0.8446 0.7549 0.2126; 0.6679 0.6652 0.4698; 0.8354 0.9147 0.4624; 0.6781 0.5049 0.7239; 0.8357 0.7514 0.7163; 0.6698 0.6684 0.9626; 0.8455 0.9122 0.9656"}}, "run_times": ["one route's r²SCAN+rVV10 relaxations and elastic bands in our DFT code, with starts and steps from PET-MAD (96 atoms): 896 s on 8 vCPUs (AMD EPYC).", "a search for paths with PET-MAD, and its r²SCAN+rVV10 saddles in our DFT code, 2 runs (96 atoms): 3,379 to 4,962 s each on 16 vCPUs (AMD EPYC).", "r²SCAN+rVV10 single points in our DFT code, with a search for lower electronic states and Bader charges (96 atoms): 386 s on 16 vCPUs (AMD EPYC).", "the phases, bands and saddle relaxed again in r²SCAN, in our DFT code, with steps from PET-MAD (96 atoms): 656 s on 8 vCPUs (AMD EPYC).", "r²SCAN single points in our DFT code, with a search for lower electronic states (96 atoms): 156 s on 16 vCPUs (AMD EPYC).", "the phases, bands and saddle relaxed again in PBEsol, in our DFT code, with steps from PET-MAD (96 atoms): 438 s on 8 vCPUs (AMD EPYC).", "PBEsol single points in our DFT code, with a search for lower electronic states (96 atoms): 44 s on 16 vCPUs (AMD EPYC).", "the phases, bands and saddle relaxed again in LDA, in our DFT code, with steps from PET-MAD (96 atoms): 589 s on 8 vCPUs (AMD EPYC).", "LDA single points in our DFT code, with a search for lower electronic states (96 atoms): 33 s on 16 vCPUs (Intel Xeon).", "HSE06 single points in our DFT code, with a search for lower electronic states (96 atoms): 31 s on one H200.", "r²SCAN+rVV10 single points in our DFT code, with a search for lower electronic states and Berry phases (96 atoms): 240 s on 16 vCPUs (AMD EPYC).", "r²SCAN single points in our DFT code, with a search for lower electronic states and Berry phases (96 atoms): 336 s on 16 vCPUs (AMD EPYC).", "PBEsol single points in our DFT code, with a search for lower electronic states and Berry phases (96 atoms): 105 s on 16 vCPUs (AMD EPYC).", "LDA single points in our DFT code, with a search for lower electronic states and Berry phases (96 atoms): 72 s on 16 vCPUs (AMD EPYC)."]}